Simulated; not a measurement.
{"formula": "Y2W3O12", "space_group": "Pbcn", "property": "point defect", "of": {"defect": "Cl on O's site", "site": ["O", "8d", 0.1627, 0.1394, 0.2145]}, "method": {"name": "HSE06 supercell at one k-point, with the atoms held where r²SCAN left them after a search in PBEsol, and corrected for its size", "program": "VASP 6.6.1, with our DFT code for the band gap and the permittivities, and pydefect 0.10.1 for the correction", "known_error": "Twenty donors' levels were 0.13 eV from measured ones on average, but the eight deeper than 0.1 eV were 0.3 off and the worst 1.2."}, "notes": ["Only the nearest neighbours are listed, so longer bonds may be left out.", "The remaining notes are on the crystal's structure and ground state.", "A real form can lie above another if it is made at high pressure or temperature. DFT can also misrank two forms, as r²SCAN puts rutile above anatase, and hcp Co above bcc.", "In a wide-gap oxide of Ti, V, Nb, Ta, Mo or W, the gap in r²SCAN is typically 0 to 15% below the measured edge of absorption, by our tests."], "caution": "Some of these results are doubtful; see the notes after them.", "structure": {"cell": {"a": 14.05, "b": 10.05, "c": 10.158}, "sites": [["Y", "8d", 0.1179, 0.2508, 0.032], ["W", "4c", 0, 0.5256, 0.25], ["W", "8d", 0.143, 0.1085, 0.3844], ["O", "8d", 0.0329, 0.1802, 0.431], ["O", "8d", 0.0616, 0.3727, 0.8646], ["O", "8d", 0.0831, 0.4232, 0.1662], ["O", "8d", 0.139, 0.0658, 0.9121], ["O", "8d", 0.1627, 0.1394, 0.2145], ["O", "8d", 0.236, 0.18, 0.4794]], "relaxed_in": "r²SCAN", "starting_structure": "a calculated one from the Materials Project"}, "values": {"host_band_gap_eV": 6.16, "stable_charges": [1, 0, -1], "transition_levels": [{"charges": "+1/0", "above_valence_band_eV": 4.15, "below_conduction_band_eV": 2.01}, {"charges": "0/-1", "above_valence_band_eV": 5.37, "below_conduction_band_eV": 0.78}]}, "ground_state": {"method": "r²SCAN", "program": "our DFT code", "energy_above_hull_meV_per_atom": 17, "magnetic_order": "none"}, "notes_on_the_results": {"notes": ["Charges from +1 to −1 were calculated, in a supercell of 68 atoms whose images lie 10.1 Å apart. There, at one mean-value k-point, away from Γ, VASP relaxed eleven defect structures with PBEsol, and then, with r²SCAN, the best at each charge that the defect held. A relaxation stops, often at its first step in the second functional, once it is predicted to gain under 4 meV more in the first or 8 meV in the second, and that gain is counted. One that runs out of steps may have up to 50 meV left. The size correction (after Kumagai and Oba) uses a static permittivity of 5.9 to 6.3 by axis. Of three sites it is on the one that is lowest at a charge of +1, by 0.08 and 0.21 eV in PBEsol. Its other charges were started only there, and on another site its levels may differ. Of the six sites that O has, only three were calculated.", "VASP then ran HSE06 on three of the defect's structures and on the perfect cell, with the atoms held. Those are the states that were stable in r²SCAN or might become so, and the hybrid hasn't tested any other charge. The valence-band top is the perfect cell's highest level, moved by r²SCAN's step from its k-point to the true top, and the gap of 6.2 eV is HSE06's by our DFT code. These values leave out spin–orbit coupling, which narrows the ground state's gap by 0.02 eV.", "As the Fermi level rises through the gap, the defect's charge goes from +1 to 0, then −1. (+1/0) lies 4.15 eV above the valence-band top and 2.01 eV below the conduction-band bottom. (0/−1) lies 5.37 eV above the valence-band top and 0.78 eV below the conduction-band bottom.", "Counting from the valence-band top, the study from r²SCAN's energies, in the same gap, has (+1/0) at 4.16 eV; (0/−1) at 5.25 eV.", "At a charge of +1, it has 1 W at 2.26 Å and 1 Y at 2.89 Å, where O had 1 W at 1.78 Å and 1 Y at 2.25 Å, and lies 0.9 Å off the site. At a charge of 0, with one unpaired electron and 85% of the atoms' spin on one W, it has 1 W at 2.40 Å and 1 Y at 2.82 Å, where O had 1 W at 1.78 Å and 1 Y at 2.25 Å, and lies 1.1 Å off the site. At a charge of −1, it has 1 W at 2.56 Å, 1 Y at 2.73 Å and 3 O at 3.00 to 3.09 Å, where O had 1 W at 1.78 Å, 1 Y at 2.25 Å and 2 O at 2.90 Å, and lies 1.4 Å off the site.", "In the study in r²SCAN, the last electron at a charge of −1 is bound hardly more deeply, if at all, than one that traps itself in the perfect crystal, which gains 0.78 eV with its self-interaction avoided. So it may belong or pass to the host, and that charge may not be stable. In such a compound of W, HSE06's gap may be too wide as well as too narrow, and the levels' depths err with it.", "The remaining notes are on the crystal's structure and ground state.", "The crystal lies 17 meV per atom above another structure of this formula, one built by analogy in space group C2/c."]}, "run_times": {"this_property": ["Our DFT code, r²SCAN single point (68 atoms, 8 k-points): 15 s on 16 vCPUs (AMD EPYC).", "Our DFT code, HSE06 single point with band energies (68 atoms, 4 k-points, bands at 3 k-points): 12 min on 32 vCPUs (AMD EPYC).", "Our DFT code, r²SCAN single point with band energies (68 atoms, 18 k-points, bands at 4 k-points): 21 s on 16 vCPUs (AMD EPYC).", "Our DFT code, r²SCAN DFPT Γ-point phonons, permittivity and Born charges with their ground state (68 atoms, 8 k-points, further k-points of its own for the field's response): 7.8 min on 16 vCPUs (AMD EPYC).", "pydefect, finite-size charge corrections, 12 runs: 2 to 4 s each on 4 vCPUs (Intel Xeon), summing to 37 s.", "Its runs, timed or not, include those on the perfect crystal, and the semilocal search for the defect's structures."]}}